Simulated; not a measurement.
{"formula": "NaZr2V3O12", "space_group": "R-3c", "property": "refractive index and optical absorption", "method": {"name": "r²SCAN by independent particles, moved to HSE06's gap, without excitons, local fields, phonons or spin–orbit coupling", "program": "dft", "known_error": "In our tests on 54 crystals with direct gaps over 1.2 eV, it missed the refractive index measured below the gap by 3% on average, while Abbe numbers were about a quarter too high, and absorption near the edge was often only half the measured."}, "notes": ["The onsets share the error of HSE06's gap. In our tests on 35 oxides of early transition metals to which it gave over 4 eV, HSE06's gap was always wider than the measured one, mostly an edge of absorption, by 1.0 eV on average.", "Coordinates of k are in the reciprocal axes of the conventional cell.", "The remaining notes are on the crystal's structure and ground state.", "In a chromate or an alkali metal's vanadate, the gap in r²SCAN can be too wide, as four were by 15 to 23% in our tests."], "values": {"refractive_index_at_long_wavelengths": 1.93, "electronic_permittivity": 3.74, "refractive_index_at_589_nm": 1.99, "refractive_index_at_589_nm_by_polarisation": {"across c": 2.0, "along c": 1.98}, "birefringence_at_long_wavelengths": 0.018, "birefringence_at_589_nm": 0.023, "abbe_number": 22, "onset_of_direct_absorption_at_1_per_μm_eV": 4.69, "onset_above_band_gap_eV": 0.27, "onset_of_direct_absorption_at_10_per_μm_eV": 4.96, "direct_absorption_at_589_nm_per_μm": 0, "efficiency_of_an_ideal_solar_cell_0.5_μm_thick_by_direct_absorption_percent": 0.0}, "structure": {"cell": {"a": 9.334, "c": 23.15}, "sites": [["Na", "6b", 0, 0, 0], ["Zr", "12c", 0, 0, 0.141], ["V", "18e", 0.2901, 0, 0.25], ["O", "36f", 0.0049, 0.1873, 0.19], ["O", "36f", 0.0225, 0.1838, 0.9169]], "relaxed_in": "r²SCAN", "starting_structure": "a guess, made by putting other elements into another crystal's structure, and relaxing or resizing it with learned potentials"}, "ground_state": {"method": "r²SCAN", "program": "dft", "energy_above_hull_meV_per_atom": 0, "magnetic_order": "none"}, "notes_on_the_results": {"notes": ["Every transition is moved up by 1.13 eV, which makes the least direct gap 4.59 eV, as in HSE06. The band gap in HSE06 is 4.42 eV, and without phonons nothing is absorbed between the two.", "The transition across r²SCAN's least direct gap, at a point near k = (0.16, 0.01, 0.26), is weak: its Kane energy 2|p|²/m is 0.02 eV, as a mean over polarisations (0.01 across c and 0.02 along c). The first transition at that point whose mean Kane energy is 1 eV or more lies 0.74 eV higher.", "The polarisations' onsets lie close together: their spread, from where one reaches 1 per μm to where all do, is 0.06 eV.", "Up to 12 eV, the mean ε₂, smoothed by 0.1 eV, has peaks of 6.4 at 5.3 eV and 5.6 at 6.8 eV."]}, "run_times": {"this_property": ["HSE06 single point with band energies (36 atoms, 2×2×2 k-mesh, bands at 2 k-points): 40 s on 16 vCPUs (Intel Xeon).", "r²SCAN single point with independent-particle optics (36 atoms, 3×3×3 k-mesh, 313 bands, k·p interpolation between the k-points): 3.4 min on 4 vCPUs (Intel Xeon).", "r²SCAN single point with independent-particle optics (36 atoms, 3×3×3 k-mesh, 1 k-point for the optics, 110 empty bands): 54 s on 4 vCPUs (Intel Xeon).", "Together these used 28 vCPU-minutes."]}}